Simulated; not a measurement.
{"formula": "Sr2Hf3S8", "space_group": "C2/m", "property": "band gap under pressure", "method": {"name": "r²SCAN+rVV10, from cells of slightly less and more volume with the shape and atoms relaxed, at 0 K", "program": "dft", "known_error": "In our tests of r²SCAN on nine mostly stiff crystals without moments, the gap's dE/d ln V was on average 1.0 eV from the measured one and its dE/dP 7 meV per GPa, though a soft crystal's error per GPa can be many times that."}, "notes": ["The slopes leave out spin–orbit coupling, which can change them.", "The remaining notes are on the crystal's structure and ground state.", "The gap in r²SCAN+rVV10 is typically 20 to 30% too narrow, by our tests."], "values": {"gap_slope_with_pressure_meV_per_GPa": null, "gap_slope_with_log_volume_eV": null, "least_direct_gap_slope_with_log_volume_eV": 1.52, "hydrostatic_bulk_modulus_GPa": 57.8}, "structure": {"cell": {"a": 14.247, "b": 7.526, "c": 6.453, "beta": 108.59}, "sites": [["Sr", "4i", 0.2624, 0, 0.8335], ["Hf", "2a", 0, 0, 0], ["Hf", "4h", 0, 0.2627, 0.5], ["S", "4i", 0.1033, 0, 0.402], ["S", "4i", 0.3878, 0, 0.5468], ["S", "8j", 0.1049, 0.2332, 0.8981]], "relaxed_in": "r²SCAN+rVV10", "starting_structure": "a calculated one from the Alexandria database"}, "ground_state": {"method": "r²SCAN+rVV10", "program": "dft", "energy_above_hull_meV_per_atom": 33, "band_gap_eV": 2.01, "band_gap_with_spin_orbit_eV": 2.01, "magnetic_order": "none"}, "notes_on_the_results": {"notes": ["With 2% less and more volume (steps of 0.02 in ln V), and the shape and atoms relaxed, the pressure changes by +1.20 and −1.11 GPa, which is a bulk modulus of 57.8 GPa. Each 1% of volume changes a by 0.43%, b by 0.38% and c by 0.23%, and the angles too.", "The r²SCAN+rVV10 gap changes by −34 meV when squeezed and by +13 meV when stretched. Those make no single slope, as the bottom of the conduction bands moves to another k-point when squeezed. The squeezed side alone gives a dE/d ln V of 1.69 eV and the stretched side 0.64, and neither counts as a result.", "The least direct gap changes by −32 meV when squeezed and by +29 meV when stretched, so its dE/d ln V is 1.52 eV and its dE/dP is −26.3 meV per GPa."]}, "run_times": {"this_property": ["r²SCAN+rVV10 relaxation in a fixed cell, 7 runs (13 atoms, 135 k-points): from 15 s (3 steps) to 29 s (5 steps) on 16 vCPUs (AMD EPYC), summing to 2.6 min.", "r²SCAN+rVV10 single point with band energies, 3 runs (13 atoms, bands at 49 k-points): from 8 s (32 k-points) to 11 s (30 k-points) on 16 vCPUs (AMD EPYC), summing to 29 s.", "Together these used 49 vCPU-minutes."]}}